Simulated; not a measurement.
{"formula": "LaY2Al9", "space_group": "R-3m", "property": "orbital make-up of the electronic states", "method": {"name": "r²SCAN, with Löwdin's projections of the states", "program": "our DFT code", "known_error": "In our tests on 61 crystals, our DFT code and VASP agreed within 0.05 eV on a centre and 1 point on a share nine times in ten, but another choice of orbitals often changes a share by 10 to 60% of itself, and typically moves a centre by 0.1 eV, or by 0.3 for an early metal's d and 0.7 for a metal's p."}, "notes": ["Our DFT code projects the states on free atoms' orbitals, made orthogonal by Löwdin's method, and our own script averages over energy, so counts and shares are approximate.", "A shell's centre is the mean energy of the middle 80% of its filled states, over all its element's atoms, and its marks are the means around their 10% and 90% points. Its count includes its share of the bonds, so a formally empty shell has one too.", "Energies are from the Fermi level, and states are counted down to −12 eV, or −17 for La 5d, Y 4d and Al 3p. A shell may have gaps between its marks, so its centre is a mean and needn't be a level. Weight in a distant band can pull a mark far out, and the centre too.", "Densities of states are of both spins, and are converged to about 5%, except beside narrow peaks and in dips. Those at the Fermi level are averaged over about 0.1 eV, so beside a steep edge they take in its tail.", "The rest of the states lies in shells that aren't named, such as most elements' outer s, or in no orbital, as between the atoms. Most metals' empty p shells aren't projected on, so their neighbours' counts and shares take in part of that weight.", "The d shells of La and Y are wide enough to take in part of the neighbours' states, so their weight in the filled states and at the Fermi level can be too high.", "The f shell of La is empty in the free atom, so its count is mixed in from other states, and its weight in the filled states and at the Fermi level depends much on the projection."], "values": {"filled_shells": {"La 5d": {"electrons_per_atom": 2.4, "centre_eV": -2.31, "lower_mark_eV": -6.3, "upper_mark_eV": -0.4}, "La 4f": {"electrons_per_atom": 0.2, "centre_eV": -1.31, "lower_mark_eV": -4.2, "upper_mark_eV": -0.1}, "Y 4d": {"electrons_per_atom": 2.2, "centre_eV": -2.08, "lower_mark_eV": -5.5, "upper_mark_eV": -0.4}, "Al 3p": {"electrons_per_atom": 2.1, "centre_eV": -3.58, "lower_mark_eV": -7.7, "upper_mark_eV": -0.9}}, "states_at_the_fermi_level_per_eV_per_atom": 0.44, "mean_states_per_eV_per_atom_in_ranges_from_the_fermi_level": {"−1.5 to 0 eV": 0.42, "−0.3 to 0 eV": 0.43, "0 to 0.3 eV": 0.49, "0 to 1.5 eV": 0.55}, "shares_at_the_fermi_level_percent": {"Al 3p": 40, "Y 4d": 27, "La 5d": 11, "La 4f": 3, "the rest": 19}, "states_at_the_fermi_level_per_eV_per_atom_of_its_element": {"La 5d": 0.55, "La 4f": 0.16, "Y 4d": 0.72, "Al 3p": 0.24}}, "structure": {"cell": {"a": 5.61, "c": 26.34}, "sites": [["La", "3a", 0, 0, 0], ["Y", "6c", 0, 0, 0.1415], ["Al", "3b", 0, 0, 0.5], ["Al", "6c", 0, 0, 0.3357], ["Al", "18h", 0.1631, 0.8369, 0.2492]], "relaxed_in": "r²SCAN", "starting_structure": "a calculated one from the Alexandria database"}, "ground_state": {"method": "r²SCAN", "program": "our DFT code", "energy_above_hull_meV_per_atom": 28, "magnetic_order": "none"}, "notes_on_the_results": {"notes": ["Within 1.5 eV of the Fermi level the density of states, per eV and atom and averaged over about 0.1 eV, is highest (0.64) at +1.45 eV. Within 1.5 eV of the Fermi level it is lowest (0.36) at −0.60 eV."]}, "run_times": {"this_property": ["Our DFT code, r²SCAN single point with density of states (12 atoms, 8×8×8 k-mesh, 14×14×14 k-mesh for the density of states): 22 s on 16 vCPUs (AMD EPYC)."]}}